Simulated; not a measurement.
{"formula": "Ba4B2ON4", "space_group": "Cmce", "property": "lattice thermal conductivity", "of": {"temperature_K": 600}, "method": {"name": "the phonons' Boltzmann equation with three-phonon, four-phonon and isotope scattering, and wave-like tunnelling between branches, on forces from r²SCAN", "program": "The DFT code, phono3py 4.13 and FourPhonon 1.3, with our own scripts for the force constants", "known_error": "In our tests near 300 K, some in PBEsol, crystals that were too anharmonic for this method or had imaginary modes came out at 0.3 to 4 times the measured value."}, "notes": ["An element's sites are numbered in the order in which the structure lists them.", "Wavevectors q are in the reciprocal axes of the conventional cell.", "The remaining notes are on the crystal's structure and ground state.", "The gap in r²SCAN is typically 20 to 30% too narrow, by our tests."], "caution": "Some of these results are doubtful; see the notes after them.", "structure": {"cell": {"a": 15.813, "b": 7.295, "c": 7.323}, "sites": [["Ba", "8d", 0.1741, 0, 0], ["Ba", "8f", 0, 0.1936, 0.3065], ["B", "8d", 0.3623, 0, 0], ["O", "4a", 0, 0, 0], ["N", "16g", 0.1342, 0.13, 0.6289]], "relaxed_in": "r²SCAN", "starting_structure": "a measured one from the Crystallography Open Database"}, "values": {"conductivity_W_per_m_K": null}, "ground_state": {"method": "r²SCAN", "program": "dft", "energy_above_hull_meV_per_atom": 0, "magnetic_order": "none"}, "notes_on_the_results": {"notes": ["The conductivity isn't settled, since the calculation gives its phonons a mean width of 23.0% of their frequencies, counting none as over 100%, which is too wide for the method, whose limit is 8%. That width may be the method's error, since the crystal has stiff bonds, with phonons up to 1743 cm⁻¹, and where such bonds swing, as in a molecular ion, this method can overstate four-phonon scattering. Without four-phonon scattering, whose calculated rates are unsure once they are so high, the mean width would be 7.9%. The fitted force constants give no imaginary phonon.", "The solution itself came to 0.80 W/(m K), as a mean over directions. That and the figures below may be far off, and count as no values. In our tests, crystals that were too anharmonic mostly came out at 0.4 to 0.9 times their measured conductivities, but CuI at 4 times. The force constants were fitted to the forces in 64 randomly displaced supercells, with Born charges found by perturbation theory with r²SCAN.", "By direction, the solution came to 0.55 W/(m K) along a, 0.93 along b and 0.92 along c.", "The heat capacity is 1.95 MJ/(m³ K). In displacements as large as classical thermal motion's, the cubic forces are 25% of the harmonic ones. The strongest bonds set that figure, which says little of a loosely held atom. Over all the modes, most of which carry little heat, the phonons' widths are on average 23.0% of their frequencies, and would be 7.9% without four-phonon scattering. Four-phonon collisions make 47% of the scattering of those that carry the heat.", "Half of the heat is carried by phonons below 39 cm⁻¹, and nine tenths below 300, in a spectrum that reaches 1743 and whose widest gap runs from 1057 to 1698. Half is carried by free paths of over 2.5 nm, in modes that hold 1.0% of the heat capacity. Half is carried by phonons that are faster than 2.1 km/s, and half by those that live longer than 1.2 ps. These medians follow whichever modes still carry the heat, so more scattering can raise them.", "By frequency, in steps of 50 cm⁻¹ from zero, the shares of the heat are 58, 16, 5, 2, 2, 6 and 8%, with 2% above 350. By branch, counted from the lowest at each wavevector, the first 6 carry 12, 29, 15, 5, 3 and 2%, and the other 60 together 34%.", "These are the 8 modes with the largest shares of the heat on this mesh of 294 wavevectors, each with its number of equivalent wavevectors, its frequency, speed and lifetime, and their joint share: branch 3 at q = (1/3, 0, 0), ×2, 30 cm⁻¹, 4.2 km/s, 5.2 ps, 4.2%; branch 2 at q = (0, 1/7, 1/7), ×4, 20 cm⁻¹, 2.1 km/s, 11 ps, 3.4%; branch 3 at q = (0, 0, 1/7), ×2, 27 cm⁻¹, 4.0 km/s, 4.7 ps, 3.2%; branch 2 at q = (0, 0, 1/7), ×2, 17 cm⁻¹, 2.6 km/s, 11 ps, 3.0%; branch 2 at q = (1/3, 1/7, 1/7), ×8, 26 cm⁻¹, 2.2 km/s, 4.5 ps, 2.9%; branch 2 at q = (0, 1/7, 0), ×2, 18 cm⁻¹, 2.6 km/s, 9.6 ps, 2.6%; branch 3 at q = (0, 1/7, 0), ×2, 28 cm⁻¹, 4.1 km/s, 3.3 ps, 2.3%; branch 2 at q = (1/3, 1/7, 0), ×4, 21 cm⁻¹, 2.1 km/s, 5.6 ps, 2.0%. The modes nearest Γ also stand for the longer waves that the mesh misses, so their shares, and those of the lowest frequencies, depend on the mesh. The four-phonon rates are sampled at random, so the lifetime and share of a mode that is scattered mostly that way can be far off.", "It would be 50% higher without four-phonon scattering, the same with one isotope of each element, and the same by relaxation times, which treat every collision as resisting the flow. Tunnelling between modes gives 65% of it, or 0.52 W/(m K), which is left out of the shares of the heat above. Our own correction for the longest sound waves, which phono3py's mesh samples poorly, gives 5% of the conductivity. In grains of 100 nm, whose walls scatter every phonon, it is 0.78 W/(m K), or 98% as much. Of the heat in those grains, tunnelling aside, half is carried below 42 cm⁻¹ and nine tenths below 301, and the lowest three branches carry 53%. With the bulk crystal's tunnelling, the conductivity within such a grain is 0.54 W/(m K) along a, 0.91 along b and 0.90 along c. Tunnelling isn't calculated again for the mean values without four-phonon scattering, with one isotope of each element and in grains, but is held at 0.52 W/(m K).", "By the fitted force constants, the lowest optical mode at Γ is 35 cm⁻¹, with 94% of its kinetic energy on Ba (60% on Ba1 and 34% on Ba2); and the lowest mode of the waves that double the cell, at the zone-boundary point q = (1, 0, 0), is 21 cm⁻¹, moving the atoms mostly along b, with 83% of its kinetic energy on Ba (58% on Ba2 and 25% on Ba1). Under 40 cm⁻¹ the fit can be off by tens of cm⁻¹, and can hide a weak instability.", "At 600 K its phonons are strongly damped. Heat then also shifts their frequencies, which is left out, and can change the value by a third or more. The widths and the four-phonon share may be too high, and the conductivity too low, since the crystal has stiff bonds, with phonons up to 1743 cm⁻¹, and where such bonds swing, as in a molecular ion, this method can overstate four-phonon scattering.", "A separate calculation of its harmonic spectrum, by frozen waves, found no imaginary mode at its own wavevectors."]}, "run_times": {"this_property": ["Drawing of randomly displaced supercells: 2 s on 4 vCPUs (AMD EPYC).", "r²SCAN single point, 68 runs: from 9 s (66 atoms, 4 k-points) to 33 s (110 atoms, 6 k-points) on 16 vCPUs (AMD EPYC), summing to 19 min.", "r²SCAN DFPT permittivity and Born charges with their ground state (22 atoms, 36 k-points, further k-points of its own for the field's response): 16 s on 16 vCPUs (AMD EPYC).", "phono3py and FourPhonon, phonon Boltzmann transport with three-phonon scattering and randomly sampled four-phonon processes, after a fit of force constants to given forces (22 atoms, 294 three-phonon q-points): 3.5 min on 16 vCPUs (AMD EPYC).", "Together these used 6.2 vCPU-hours."]}}